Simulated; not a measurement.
{"formula": "Sr5In6", "space_group": "P-6m2", "property": "optical response and colour of a metal", "method": {"name": "r²SCAN", "program": "dft", "known_error": "In our tests on 21 metals, its reflectance near 633 nm missed the measured one by 4 percentage points in the median, but by 19 to 28 in copper, TiN and AuAl₂, and in an earlier test by 38 in VN."}, "notes": ["The spectrum is that of independent particles, without local fields or spin–orbit coupling. The free electrons' damping isn't calculated, but taken as 0.1 eV. The transitions between bands are smeared by 0.1 eV, and their lifetimes, which would smooth peaks and dips, are left out.", "A reflectance is a flat surface's at normal incidence, and the colour is that of its mirror reflection in daylight. They and ε are means over polarisations. The film is free-standing and has that mean ε, and the sunlight is AM1.5G. The sphere is far smaller than the wavelength, and a value for a range is a mean over photon energy.", "The lowest plasmon is taken as the first energy at which ε₁ rises through zero with an ε₂ under 2, or under 5 if that zero is sharp. The strongest peak of energy loss can lie far higher. Over 8 eV ε₁ often grazes zero, so the plasmon can be many eV wide, and another zero could have counted. Its energy hasn't been tested against measurement."], "structure": {"cell": {"a": 6.102, "c": 11.323}, "sites": [["Sr", "1a", 0, 0, 0], ["Sr", "2h", "1/3", "2/3", 0.3251], ["Sr", "2i", "2/3", "1/3", 0.1858], ["In", "1c", "1/3", "2/3", 0], ["In", "2g", 0, 0, 0.2861], ["In", "3k", 0.8281, 0.1719, 0.5]], "relaxed_in": "r²SCAN", "starting_structure": "a calculated one from the Alexandria database"}, "values": {"unscreened_plasma_energy_of_free_electrons_eV": 2.71, "least_unscreened_plasma_energy_over_polarisations_eV": 2.63, "polarisation_of_plasmon_and_onset": "none, as they are those of the mean ε", "lowest_plasmon_eV": 10.3, "interband_onset_eV": null, "reflectance_percent": {"450 nm": 49, "550 nm": 57, "633 nm": 58, "650 nm": 58}, "permittivity_at_633_nm": {"ε1": -5.2, "ε2": 17}, "interband_ε2": {"0.5 eV": 78, "0.75 eV": 40, "1 eV": 28, "1.25 eV": 30, "1.5 eV": 23, "2 eV": 16, "3 eV": 9.8, "5 eV": 4.1}, "plasmonic_quality_−ε1/ε2_at_633_nm": 0.31, "colour_CIELAB": {"L*": 80, "a*": -2, "b*": 6, "C*": 6}, "sunlight_absorbed_by_an_opaque_piece_percent": 41, "daylight_through_a_10_nm_film_percent": 30, "width_of_hyperbolic_range_eV": 0.0, "absorption_of_a_small_sphere_in_water_um2_per_um3": {"400 to 700 nm": 22, "700 to 1350 nm": 5.8}, "mean_interband_ε2_from_800_to_2500_nm": 37}, "ground_state": {"method": "r²SCAN", "program": "dft", "energy_above_hull_meV_per_atom": 79, "magnetic_order": "none"}, "notes_on_the_results": {"notes": ["The free electrons' plasma energy is 2.71 eV (2.7 across c and 2.6 along c). The mean ε₁ first rises through zero at 0.37 eV, but with an ε₂ of 89 that is too damped to count as a plasmon. The lowest zero that is sharp, or has little loss, is the plasmon at 10.30 eV.", "The mean ε₂ of the transitions between bands is already over 1 at 0.3 eV, the lowest energy that is looked at, so no onset is given. A clear window, in which it stays under 1 just above the plasmon, is looked for only where the plasmon lies under 5 eV.", "At 633 nm, depending on the polarisation, it reflects 60% across c and 53% along c, a contrast of 7 points.", "The absorption of a small sphere of it in water has no strong, clear peak between 0.5 and 5 eV, but rises to 131 μm² per μm³ by 5 eV. The sphere's plasmon needs ε₁ near −3.5 and a small ε₂.", "From 1.03 eV to 1.24 eV, ε₁ is negative for one polarisation and positive for another, and that is the widest of several such stretches. But to count as hyperbolic it has to be larger in size than ε₂ in both, and no such range is 0.05 eV wide. Within that stretch it comes nearest at 1.12 eV, where ε is 4.2 + 32i across c and −9.3 + 21i along c."]}, "run_times": {"this_property": ["r²SCAN single point with independent-particle optics (11 atoms, 196 k-points, 188 bands, k·p interpolation between the k-points): 2.1 min on 4 vCPUs (AMD EPYC)."]}}